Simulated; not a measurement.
{"series": "H adatoms on faces of Cu", "what_changes": "the face", "about": "These values are gathered from the members' own records, and the series may have further members that aren't given here. A pair of members is compared in the methods that have both. The methods disagree on it if two put it in opposite orders, each by more than any stated margin, and it's otherwise too close to tell if one is within that margin. Signs are counted likewise. A percentage is null where the mean size is within the margin. Agreement between methods doesn't show that they're right.", "quantities": [{"quantity": "barrier for hopping, in the easiest direction, in eV", "methods_and_checks": ["Plane-wave PAW in the DFT code. Sites and paths were searched on a learned potential that was corrected to each member's first method, and were converged in every semilocal one, while any hybrid's values are single points. A barrier for hopping is the highest saddle on the lowest route that was found from the adatom's lowest site to a copy of it, less that site's energy. On flat faces, mostly of metals, r²SCAN+rVV10's barriers have a median error of 26% against 87 measurements, which misses our mark of 20%."], "members": [{"member": "Cu(100)", "r²SCAN+rVV10": 0.128, "PBEsol": 0.17, "RPBE": 0.083}, {"member": "Cu(110)", "r²SCAN+rVV10": 0.154, "PBEsol": 0.138, "RPBE": 0.158}, {"member": "Cu(111)", "r²SCAN+rVV10": 0.135, "PBEsol": 0.139, "RPBE": 0.124}], "agreement": {"margin": 0.02, "all methods": {"on_each_member's_sign": {"agree": 3, "disagree": 0}, "on_each_pair's_order": {"agree": 0, "disagree": 2, "too_close_to_tell": 1}}, "PBEsol against r²SCAN+rVV10": {"on_each_member's_sign": {"agree": 3, "disagree": 0}, "on_each_pair's_order": {"agree": 0, "disagree": 1, "too_close_to_tell": 2}, "mean_difference": 0.01, "mean_absolute_difference_as_percent_of_the_mean_size": 14.9, "mean_absolute_difference_in_changes_between_members_as_percent_of_their_mean_size": null}, "RPBE against r²SCAN+rVV10": {"on_each_member's_sign": {"agree": 3, "disagree": 0}, "on_each_pair's_order": {"agree": 1, "disagree": 0, "too_close_to_tell": 2}, "mean_difference": -0.0173, "mean_absolute_difference_as_percent_of_the_mean_size": 14.4, "mean_absolute_difference_in_changes_between_members_as_percent_of_their_mean_size": null}}}, {"quantity": "adsorption energy, in eV", "methods_and_checks": ["Plane-wave PAW in the DFT code. Sites and paths were searched on a learned potential that was corrected to each member's first method, and were converged in every semilocal one, while any hybrid's values are single points. An adsorption energy is from the clean slab and the free atom, and is negative where the atom binds. Against 26 measured adsorption energies of metal atoms, nearly all on metals, r²SCAN+rVV10's median error is 26% (0.53 eV; always guessing the measured median gives 15%), and it binds too strongly in 21. That misses our mark of 10%."], "members": [{"member": "Cu(100)", "r²SCAN+rVV10": -2.625, "PBEsol": -2.686, "RPBE": -2.277}, {"member": "Cu(110)", "r²SCAN+rVV10": -2.588, "PBEsol": -2.637, "RPBE": -2.284}, {"member": "Cu(111)", "r²SCAN+rVV10": -2.658, "PBEsol": -2.694, "RPBE": -2.351}], "agreement": {"margin": 0.02, "all methods": {"on_each_member's_sign": {"agree": 3, "disagree": 0}, "on_each_pair's_order": {"agree": 1, "disagree": 0, "too_close_to_tell": 2}}, "PBEsol against r²SCAN+rVV10": {"on_each_member's_sign": {"agree": 3, "disagree": 0}, "on_each_pair's_order": {"agree": 2, "disagree": 0, "too_close_to_tell": 1}, "mean_difference": -0.0487, "mean_absolute_difference_as_percent_of_the_mean_size": 1.9, "mean_absolute_difference_in_changes_between_members_as_percent_of_their_mean_size": 35.7}, "RPBE against r²SCAN+rVV10": {"on_each_member's_sign": {"agree": 3, "disagree": 0}, "on_each_pair's_order": {"agree": 2, "disagree": 0, "too_close_to_tell": 1}, "mean_difference": 0.32, "mean_absolute_difference_as_percent_of_the_mean_size": 12.2, "mean_absolute_difference_in_changes_between_members_as_percent_of_their_mean_size": 62.9}}}]}